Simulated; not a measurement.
{"formula": "C12H16CaN12O16Rb2", "space_group": "C2/m", "property": "spin–orbit splittings at the band edges", "method": {"name": "r²SCAN with spin–orbit coupling", "program": "dft", "known_error": "In our tests on 11 semiconductors with no atom heavier than tellurium, r²SCAN's split-off energies were typically 5% under the measured ones (in Carrier and Wei, arXiv:cond-mat/0403409), while its gaps are usually too narrow, and its spin splittings have had only one test against measurement (Sakano et al., arXiv:1205.3005)."}, "notes": ["The bands, and so the gap, were made self-consistent with spin–orbit coupling, with no atom moved.", "The crystal has an inversion, which with time reversal keeps every level twofold, so no band's spins are split.", "Coordinates of k are in the reciprocal axes of the conventional cell.", "The remaining notes are on the crystal's structure and ground state.", "The gap in r²SCAN+rVV10 is typically 20 to 30% too narrow, by our tests."], "values": {"r²SCAN_gap_without_the_coupling_eV": 5.09, "r²SCAN_gap_with_the_coupling_eV": 5.09, "valence_top_at": "near k = (0.33, 0.08, −0.25)", "conduction_bottom_at": "zone-boundary point k = (0, 1, 0)", "valence_spin_splitting_meV": 0, "valence_spin_splitting_coefficient_α_eV_Å": 0, "conduction_spin_splitting_meV": 0, "conduction_spin_splitting_coefficient_α_eV_Å": 0}, "structure": {"cell": {"a": 10.555, "b": 16.5, "c": 6.89, "beta": 98.51}, "sites": [["Rb", "4i", 0.3616, 0, 0.2282], ["Ca", "2a", 0, 0, 0], ["C", "4g", 0, 0.3186, 0], ["C", "4h", 0, 0.3101, 0.5], ["C", "8j", 0.1023, 0.1812, 0.5911], ["C", "8j", 0.1026, 0.1896, 0.092], ["O", "4g", 0, 0.3928, 0], ["O", "4h", 0, 0.3842, 0.5], ["O", "4i", 0.101, 0, 0.3324], ["O", "4i", 0.1879, 0, 0.8527], ["O", "8j", 0.1994, 0.1463, 0.677], ["O", "8j", 0.1988, 0.1543, 0.1782], ["N", "4g", 0, 0.1487, 0], ["N", "4h", 0, 0.14, 0.5], ["N", "8j", 0.1009, 0.2649, 0.5896], ["N", "8j", 0.1001, 0.2735, 0.0916], ["H", "8j", 0.0707, 0.0476, 0.3976], ["H", "8j", 0.1767, 0.3043, 0.1685], ["H", "8j", 0.1783, 0.2954, 0.6665], ["H", "8j", 0.1981, 0.0482, 0.7729]], "relaxed_in": "r²SCAN+rVV10", "starting_structure": "a measured one from the Crystallography Open Database"}, "ground_state": {"method": "r²SCAN+rVV10", "program": "dft", "energy_above_hull_meV_per_atom": 4, "magnetic_order": "none"}, "notes_on_the_results": {"notes": ["Without the coupling, neither edge is a threefold level that lies clear of the other bands, so no split-off energy is given."]}, "run_times": {"this_property": ["r²SCAN single point, 2 runs (59 atoms): 12 s (24 k-points) and 21 s (80 k-points) on 16 vCPUs (AMD EPYC).", "r²SCAN single point with band energies, 2 runs (59 atoms, 24 k-points): 21 s (bands at 32 k-points) and 23 s (bands at 51 k-points) on 16 vCPUs (AMD EPYC).", "r²SCAN+SOC single point with band energies (59 atoms, 24 k-points, with a search for the band edges over many further k-points): 49 s on 16 vCPUs (AMD EPYC).", "Together these used 34 vCPU-minutes."]}}